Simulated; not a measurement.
{"fragment": "CH3O", "formula": "CH3O", "face": "NiSi₂(111)", "about": "Part of a network of reactions for the thermal atomic layer deposition of NiSi2 on itself. The slab was cut from the crystal at rev-vdW-DF2's lattice (a = 5.437 Å), and is 10.9 Å thick, with its lowest 50% of atoms held and Si outermost. In rev-vdW-DF2 it had the lowest surface energy of 18 endings of 9 low-index faces that aren't polar, each in its smallest cell, at chemical potentials midway between those of the film's equilibria with its two neighbouring solids. In rev-vdW-DF2's tests of this slab with Cl, CO and an adatom, a finer k-mesh than the energies' moved an energy of adsorption by up to 0.02 eV (2.5%), a wider cell (where the site was the same) by 0.009 eV (1.1%), and more held layers by 0.01 eV (1.2%), where the percentages are of those energies' mean size.", "method": "Plane-wave PAW DFT. rev-vdW-DF2 made the structures and vibrations, from starts that learned potentials proposed, and r²SCAN+rVV10, optB88-vdW and RPBE are single points on those structures. optB88-vdW is close kin to rev-vdW-DF2, so their agreement shows little, and RPBE has no dispersion, so it binds large fragments too weakly. A star marks what is adsorbed. Each fragment is alone in its cell on a clean face, where a film that grows is crowded and rough. Energies are electronic, with no zero-point energy unless they say so. The slab is Ni36Si72, with its lowest 54 atoms held, in a cell of 1.15 nm² by 27.5 Å, with a dipole correction. Its k-mesh is 2×2 shifted for structures and 3×3 shifted for energies, which are extrapolated from a Gaussian smearing of 0.2 eV. Each energy had a search for lower electronic states. rev-vdW-DF2's also tested for a magnet, and the other methods have spin only where it found one. Free molecules and solids were relaxed in rev-vdW-DF2 too, in cells and meshes of their own, and each method has one cutoff for them and the slab. Atoms count as bonded within 1.22 times the sum of their covalent radii plus 0.1 Å, and hollows of different stacking aren't told apart. Wavenumbers are with the slab held still, so by the reduced mass the stretch of a bond to one of its atoms is too low, by up to about half where that atom is much the lighter.", "search": "The learned potential PET-MAD relaxed 40 starts, which were made by docking it at random sites. It then tried 16 changes to the lowest. Another learned potential relaxed 96 more starts. DFT relaxed 2 of the proposed structures.", "known_errors": ["Against 9 binding energies of H, O and small molecules on Ru, Rh and Ir, derived from measurements, the mean absolute error was 0.33 eV (29% of the mean size) in rev-vdW-DF2, 0.49 (43%) in r²SCAN+rVV10, 0.33 (29%) in optB88-vdW and 0.29 (25%) in RPBE. In rev-vdW-DF2, all of them were too strong. RPBE's error is mostly that of NH₃ and two alkanes, which it binds too weakly or not at all. In rev-vdW-DF2, 7 differences between them of over 0.2 eV (0.61 on average) were 25% off, and 100% had the right sign. So rev-vdW-DF2 missed our pass mark (0.2 eV and 25%, with differences under 50% off and 85% right in sign). Trends between faces are barely tested. No measured case had a halogen, a precursor or a large ligand, or was on Mo or a compound.", "A random 75 early fragments were searched again, about three times as hard and from another seed. In rev-vdW-DF2 that found a state over 0.1 eV lower (3% of a mean formation energy) in 6 of them, by at most 0.8 eV. The larger ones among them had had about 50 to 65 starts on PET-MAD, where later ones have 112."], "first_starts_that_became_something_else_on_PET-MAD": {"HCHO* + H*": 4}, "formation_energy_eV": {"reaction": "CH4(g) + H2O(g) → CH3O* + 1.5 H2(g)", "rev-vdW-DF2": -0.14, "r²SCAN+rVV10": -0.17, "optB88-vdW": -0.26, "RPBE": 0.43, "range": "0.69 eV, 276% of their mean size (0.12 eV without RPBE)", "signs": "differ, but only by RPBE's"}, "in_rev-vdW-DF2": {"bonded": "O to 1 Si", "bonds_to_the_slab_Å": {"O5–Si(s)": [1.65]}, "own_bonds_Å": {"C1–H2": 1.1, "C1–H3": 1.1, "C1–H4": 1.1, "C1–O5": 1.43}, "bader_charge_e": -0.8, "bader_charges_e": {"C1": 0.49, "H2": 0.01, "H3": 0.03, "H4": 0.01, "O5": -1.34}, "work_function_eV": {"clean": 4.74, "with_it": 4.56}, "largest_move_of_a_slab_atom_Å": 0.07, "structure_Å": "C1 0.00 0.00 2.60; H2 0.90 0.63 2.44; H3 0.01 -0.39 3.63; H4 -0.90 0.62 2.46; O5 -0.01 -1.12 1.71; Si(s) 0.01 -1.06 0.06"}, "run_times": ["a search for a fragment's poses with the learned potential PET-MAD (113 atoms): 415 s on 16 vCPUs (AMD EPYC).", "relaxations with a learned potential, and not DFT (113 atoms): 12 s on one shared H100.", "rev-vdW-DF2 relaxation of a slab, 3 runs (108 to 113 atoms): 33 to 221 s each on 16 vCPUs (AMD EPYC).", "rev-vdW-DF2 single point on a slab, with a search for lower electronic states, 3 runs (108 to 113 atoms): 26 to 356 s each on 16 vCPUs (AMD EPYC).", "r²SCAN+rVV10 single point on a slab, with a search for lower electronic states, 2 runs (108 to 113 atoms): 128 to 242 s each on 16 vCPUs (AMD EPYC).", "optB88-vdW single point on a slab, with a search for lower electronic states, 2 runs (108 to 113 atoms): 47 to 80 s each on 16 vCPUs (AMD EPYC, Intel Xeon).", "RPBE single point on a slab, with a search for lower electronic states, 2 runs (108 to 113 atoms): 45 to 94 s each on 16 vCPUs (AMD EPYC).", "rev-vdW-DF2 force constants of an adsorbate by finite differences in the DFT code (113 atoms): 660 s on 16 vCPUs (AMD EPYC)."]}